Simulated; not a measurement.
{"material": "Li9Al4", "space_group": "C2/m (12)", "method": "Plane-wave PAW DFT in our DFT code, on a perfect, fully ordered crystal, which may really be disordered, or stable only at another pressure or temperature. The main method, r²SCAN, relaxed it at 0 K within its space group, and searched its primitive cell for a lower electronic or magnetic state. Its Fermi surface is in r²SCAN, PBEsol, LAK (the meta-GGA of Lebeda, Aschebrock and Kümmel) and HSE06, all from that structure and any moments, with no further search. Spin–orbit coupling is left out unless it's named. The interpolated bands were cut into sheets at a row of energies, for a thermal mean at 295 K, and Chambers's formula was summed over the electrons' semiclassical orbits on them, without magnetic breakdown. Except in any section on phonons, the scattering isn't calculated. Every state is assumed to have either the same mean free path λ or the same relaxation time, whose size then cancels from the weak-field Hall coefficient. In r²SCAN, PBEsol, LAK and HSE06 the sheets are the program's coarser ones, since the run with the usual ones failed. The Hall tensors for assumed scattering in r²SCAN, PBEsol, LAK and HSE06, at 295 K, and any bands' parts of them, come instead from further runs, in which our own code summed the weak-field limit of Chambers's formula over the sheets' triangles, with no orbits. Those sheets were cut at the usual accuracy, though in r²SCAN, PBEsol, LAK and HSE06 without the program's optional refinement.", "definitions": "The Hall tensor R is that of E = (R B) × J, and is negative for electrons. Its mean is a third of its trace. The Hall density is 1/|eR|, from that mean, and counts the carriers only for a single round pocket. ρλ is the resistivity times an equal path, and its mean is that of the mean conductivity. The Hall mobility is the size of the mean R over the mean resistivity, so in an anisotropic metal it mixes directions. It's left out where the anisotropy is extreme, or puts it above the mobility for every choice of axes. The ballistic conductance is per area of the named plane. x lies along a, y in the plane of a and b, and z at right angles to both.", "tests": "Our tests, as shares of a Hall tensor's largest component (or of 0.5e-10 m³/C, if that is more), for assumed scattering: in the main method, finer meshes and sheets moved about 4,000 metals' tensors at 0 K by a median 0.3%, about one in 100 by over 10%, and the worst by 56%. Our own sum over the triangles stands in for the orbits where the usual sheets failed, where ρλ differs over tenfold between directions, or where the tensors at 0 and 295 K lie very far apart. In PBEsol, VASP with BoltzTraP2 repeated 131 cells of up to 8 atoms within a median 2.5% for equal paths and 5% for equal times, though a tenth were over about 20% off, and the worst 73%. The finer settings moved the mean transverse magnetoresistance at 100 T nm by a median 0.3% of itself and up to 20%, where it's over 0.001%. HSE06's k-mesh is twice as coarse as the others', and neither it nor the phonons' meshes were tested.", "lab_check": "Our Hall coefficients missed their lab check, which was fixed beforehand for equal paths. In 15 nonmagnetic compounds at room temperature, two of them silicides and none an aluminide, the main method's differed from the measured ones by a median 59%, with one sign wrong, and 5 of 14 elements' signs were wrong too. For equal times the compounds' differed by 57%, with no sign wrong. With the phonons' own scattering they differed by 39%, with no sign wrong, in the 14 that gave a value. Most of the measurements are of films or were read off figures, and three doubtful ones were left out. Other studies of three of our worst misses, which we looked for only afterwards, differ from those used by up to tenfold and lie nearer to ours, so these figures may overstate our errors up to twofold.", "series": ["The Al–Li system: Hall coefficients"], "doubts": ["Some of these results are doubtful; see the notes after them."], "with_the_phonons'_scattering": "Its phonons weren't calculated, so its stability is unchecked too.", "Hall_coefficient_at_295_K_for_assumed_scattering_1e-10_m3_C": {"r²SCAN": {"equal_mean_free_paths": {"xx": 2.46, "xz": -1.17, "yy": -4.81, "zx": -1.6, "zz": 0.819, "mean": -0.509}, "equal_relaxation_times": {"xx": 2.29, "xz": -1.39, "yy": -2.48, "zx": -2.07, "zz": -0.634, "mean": -0.274}}, "PBEsol": {"equal_mean_free_paths": {"xx": 2.44, "xz": -1.0, "yy": -4.35, "zx": -1.39, "zz": 0.974, "mean": -0.311}, "equal_relaxation_times": {"xx": 2.16, "xz": -1.25, "yy": -2.34, "zx": -1.9, "zz": -0.547, "mean": -0.244}}, "LAK": {"equal_mean_free_paths": {"xx": 2.19, "xz": -1.21, "yy": -5.61, "zx": -1.59, "zz": 0.766, "mean": -0.885}, "equal_relaxation_times": {"xx": 2.4, "xz": -1.47, "yy": -2.84, "zx": -2.14, "zz": -0.569, "mean": -0.337}}, "HSE06": {"equal_mean_free_paths": {"xx": 2.29, "xz": -1.23, "yy": -5.25, "zx": -1.66, "zz": 0.821, "mean": -0.711}, "equal_relaxation_times": {"xx": 2.5, "xz": -1.48, "yy": -2.69, "zx": -2.18, "zz": -0.542, "mean": -0.246}}}, "its_mean_for_equal_paths": {"sign": "All 4 methods with a value have it negative, though they share that assumption.", "range_across_methods_1e-10_m3_C": 0.574, "as_percent_of_their_mean_size": 95.0}, "from_that_mean": {"r²SCAN": {"sign": "as of electrons", "Hall_density_1e22_per_cm3": 12.3, "Hall_density_per_atom": 2.05, "Hall_mobility_for_each_nm_of_path_cm2_V_s": 0.24}, "LAK": {"sign": "as of electrons", "Hall_density_1e22_per_cm3": 7.05, "Hall_density_per_atom": 1.18, "Hall_mobility_for_each_nm_of_path_cm2_V_s": 0.411}, "HSE06": {"sign": "as of electrons", "Hall_density_1e22_per_cm3": 8.78, "Hall_density_per_atom": 1.47, "Hall_mobility_for_each_nm_of_path_cm2_V_s": 0.329}}, "by_band_in_r²SCAN_for_equal_paths": {"about": "The bands near the Fermi level, upwards in energy, but for those with next to no part. Two that a screw axis sticks together on a face of the zone count as one.", "bands": [{"percent_of_the_conductivity": 0.1, "part_of_the_mean_Hall_coefficient_1e-10_m3_C": 0.115}, {"percent_of_the_conductivity": 30.8, "part_of_the_mean_Hall_coefficient_1e-10_m3_C": 2.3}, {"percent_of_the_conductivity": 38.7, "part_of_the_mean_Hall_coefficient_1e-10_m3_C": -0.61}, {"percent_of_the_conductivity": 30.4, "part_of_the_mean_Hall_coefficient_1e-10_m3_C": -2.32}]}, "magnetoresistance": {"about": "The rise of the resistivity in a field, in % and to no finer than 0.001, for equal paths. It depends only on the field times the path. A mean is over fields and currents along x, y and z. These values have no lab check.", "transverse_mean": {"r²SCAN": {"100 T nm": 2.2, "1000 T nm": 47.0}, "PBEsol": {"100 T nm": 2.3, "1000 T nm": 48.0}, "LAK": {"100 T nm": 2.1, "1000 T nm": 47.0}, "HSE06": {"100 T nm": 2.1, "1000 T nm": 46.0}}, "longitudinal_mean": {"r²SCAN": {"100 T nm": 0.82, "1000 T nm": 15.0}, "PBEsol": {"100 T nm": 0.89, "1000 T nm": 16.0}, "LAK": {"100 T nm": 0.75, "1000 T nm": 15.0}, "HSE06": {"100 T nm": 0.75, "1000 T nm": 15.0}}, "in_r²SCAN_at_100_T_nm": {"field along x": {"current along x": 1.3, "current along y": 0.93, "current along z": 1.9}, "field along y": {"current along x": 2.4, "current along y": 0.45, "current along z": 3.7}, "field along z": {"current along x": 2.9, "current along y": 1.1, "current along z": 0.7}}}, "Fermi_surface": {"r²SCAN": {"rho_lambda_1e-16_ohm_m2": {"xx": 28.7, "xz": 1.0, "yy": 16.4, "zx": 1.0, "zz": 22.0, "mean": 21.2}, "mean_speed_1e5_m_s": 7.56, "ballistic_conductance_1e15_S_m2": {"(001)": 0.32, "(100)": 0.294, "(010)": 0.386, "(110)": 0.388, "(101)": 0.312, "(011)": 0.411, "(111)": 0.404}}, "PBEsol": {"rho_lambda_1e-16_ohm_m2": {"xx": 28.4, "xz": 1.1, "yy": 16.2, "zx": 1.1, "zz": 21.5, "mean": 20.9}, "mean_speed_1e5_m_s": 7.06, "ballistic_conductance_1e15_S_m2": {"(001)": 0.326, "(100)": 0.298, "(010)": 0.391, "(110)": 0.392, "(101)": 0.317, "(011)": 0.417, "(111)": 0.41}}, "LAK": {"rho_lambda_1e-16_ohm_m2": {"xx": 28.9, "xz": 1.19, "yy": 16.4, "zx": 1.19, "zz": 23.0, "mean": 21.6}, "mean_speed_1e5_m_s": 7.65, "ballistic_conductance_1e15_S_m2": {"(001)": 0.309, "(100)": 0.289, "(010)": 0.384, "(110)": 0.385, "(101)": 0.301, "(011)": 0.403, "(111)": 0.396}}, "HSE06": {"rho_lambda_1e-16_ohm_m2": {"xx": 29.3, "xz": 0.978, "yy": 16.6, "zx": 0.978, "zz": 22.6, "mean": 21.6}, "mean_speed_1e5_m_s": 8.1, "ballistic_conductance_1e15_S_m2": {"(001)": 0.311, "(100)": 0.287, "(010)": 0.38, "(110)": 0.382, "(101)": 0.304, "(011)": 0.403, "(111)": 0.396}}}, "at_0_K": {"Hall_coefficient_1e-10_m3_C": {"r²SCAN": {"equal_mean_free_paths": {"xx": 2.51, "xz": -1.2, "yy": -4.24, "zx": -1.6, "zz": 1.43, "mean": -0.102}, "equal_relaxation_times": {"xx": 2.29, "xz": -1.37, "yy": -2.44, "zx": -2.04, "zz": -0.525, "mean": -0.224}}}, "largest_change_of_a_component_with_finer_meshes_and_sheets_in_r²SCAN": {"equal_mean_free_paths": {"1e-10_m3_C": 0.002, "percent_of_the_largest_component": 0.1}, "equal_relaxation_times": {"1e-10_m3_C": 0.006, "percent_of_the_largest_component": 0.3}}}, "copper_calculated_likewise": {"Hall_coefficient_at_295_K_1e-10_m3_C": {"with_the_phonons'_scattering": {"r²SCAN": -0.399, "PBEsol": -0.389, "RPBE": -0.477}, "equal_mean_free_paths": {"r²SCAN": -0.357, "PBEsol": -0.358, "LAK": -0.35, "HSE06": -0.375}, "equal_relaxation_times": {"r²SCAN": -0.452, "PBEsol": -0.453, "LAK": -0.444, "HSE06": -0.472}}, "transverse_magnetoresistance_at_100_T_nm_percent": {"r²SCAN": 0.027, "PBEsol": 0.027, "LAK": 0.027, "HSE06": 0.028}}, "structure_in_r²SCAN": {"conventional_cell": {"lengths_A": [18.766, 4.4696, 5.3826], "angles_deg": [90.0, 105.45, 90.0]}, "primitive_vectors_A": [[9.383, -2.2348, 0.0], [9.383, 2.2348, 0.0], [-1.434, 0.0, 5.1881]], "fractional_sites": [["Li", 0.0, 0.0, 0.0], ["Li", 0.0857, 0.0857, 0.6414], ["Li", 0.9143, 0.9143, 0.3586], ["Li", 0.2326, 0.2326, 0.8416], ["Li", 0.7674, 0.7674, 0.1584], ["Li", 0.3081, 0.3081, 0.4757], ["Li", 0.6919, 0.6919, 0.5243], ["Li", 0.4563, 0.4563, 0.6745], ["Li", 0.5437, 0.5437, 0.3255], ["Al", 0.1505, 0.1505, 0.2142], ["Al", 0.8495, 0.8495, 0.7858], ["Al", 0.3852, 0.3852, 0.0643], ["Al", 0.6148, 0.6148, 0.9357]]}, "notes_on_the_results": {"doubts": ["For a field along at least one axis, the Hall coefficient's sign depends on the scattering.", "In r²SCAN its bands' parts of the mean Hall coefficient for equal paths nearly cancel, so unequal scattering could change even its sign."]}, "run_times": ["r²SCAN relaxation of the crystal, with a search for lower electronic states, in our DFT code (13 atoms): 449 s on 32 vCPUs (AMD EPYC).", "r²SCAN Fermi sheets at 295 K, with their orbits in a magnetic field, in our DFT code, in which at least one calculation stopped for want of memory: 109 s on 16 vCPUs (Intel Xeon).", "r²SCAN Fermi sheets at 295 K, with their orbits in a magnetic field, in our DFT code (13 atoms): 144 s on 16 vCPUs (Intel Xeon).", "r²SCAN Fermi sheets at 0 K, with their orbits in a magnetic field, in our DFT code, 2 runs (13 atoms): 40 to 109 s each on 16 vCPUs (AMD EPYC, Intel Xeon).", "PBEsol Fermi sheets at 295 K, with their orbits in a magnetic field, in our DFT code, in which at least one calculation stopped for want of memory: 76 s on 16 vCPUs (Intel Xeon).", "PBEsol Fermi sheets at 295 K, with their orbits in a magnetic field, in our DFT code (13 atoms): 114 s on 16 vCPUs (Intel Xeon).", "LAK Fermi sheets at 295 K, with their orbits in a magnetic field, in our DFT code, in which at least one calculation stopped for want of memory: 199 s on 16 vCPUs (Intel Xeon).", "LAK Fermi sheets at 295 K, with their orbits in a magnetic field, in our DFT code (13 atoms): 43 s on 16 vCPUs (AMD EPYC).", "HSE06 Fermi sheets at 295 K, with their orbits in a magnetic field, in our DFT code, in which at least one calculation stopped for want of memory: 168 s on 16 vCPUs (Intel Xeon).", "HSE06 Fermi sheets at 295 K, with their orbits in a magnetic field, in our DFT code (13 atoms): 123 s on 16 vCPUs (Intel Xeon).", "r²SCAN Fermi sheets at 295 K, for the sum over their triangles, in our DFT code (13 atoms): 142 s on 16 vCPUs (Intel Xeon).", "PBEsol Fermi sheets at 295 K, for the sum over their triangles, in our DFT code (13 atoms): 156 s on 16 vCPUs (Intel Xeon).", "LAK Fermi sheets at 295 K, for the sum over their triangles, in our DFT code (13 atoms): 61 s on 16 vCPUs (AMD EPYC).", "HSE06 Fermi sheets at 295 K, for the sum over their triangles, in our DFT code (13 atoms): 81 s on 16 vCPUs (AMD EPYC)."]}